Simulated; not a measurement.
{"title": "SiH₃* + H* → SiH₂* + H₂(g), at two neighbouring rebonded atoms at a step's foot (Si–SiH₃ and Si–H) on otherwise H-covered Si(001)-2×1 with rebonded SB steps", "sort": "elimination from an adsorbed fragment", "process": "epitaxy on Si from the vapour, or its doping, pretreatment or contamination", "equation": "SiH₃* + H* → SiH₂* + H₂(g)", "surface": "H-covered Si(001)-2×1 with rebonded SB steps: a strip of the top layer, three dimers long, that repeats every eight surface spacings. The steps cross its dimer rows, and the lower terrace's first atoms are bonded to their edges. Each dangling bond bears H, except at the reacting site. The site is two neighbouring rebonded atoms at a step's foot (Si and Si), of which the first bears SiH₃ and the second H. In the equation, * marks a group on the surface.", "series": [{"series": "elimination from an adsorbed fragment, as the face changes (reaction: SiH₃* + H* → SiH₂* + H₂(g); crystal: Si; cover of the other sites: H)", "what_changes": "the face", "here": "(001)-2×1 with rebonded SB steps, at two neighbouring rebonded atoms at a step's foot (Si–SiH₃ and Si–H)"}, {"series": "elimination from an adsorbed fragment, as the reaction changes (crystal: Si; face: (001)-2×1 with rebonded SB steps; cover of the other sites: H; site: two neighbouring rebonded atoms at a step's foot)", "what_changes": "the reaction", "here": "SiH₃* + H* → SiH₂* + H₂(g), at two neighbouring rebonded atoms at a step's foot (Si–SiH₃ and Si–H)"}], "method": {"slab": "The slab has 7 atomic layers, and was built at the bulk's r²SCAN+rVV10 lattice constants. Its lowest two layers are held, as is the underside's ending of H. The top's reconstruction and cover were chosen, and weren't tested against others. For this record DFT relaxed all but the 128 held atoms of the slab's 299 (Si₂₀₅H₉₄), in a periodic cell of 15.37 by 30.75 Å at 90° (4.73 nm²) that is 27.5 Å high.", "dft": "Plane-wave PAW DFT in our DFT code, with a cutoff of 510 eV (around which the plane waves fade out), the single k-point (0.25, 0.25), Gaussian smearing of 0.02 eV and a dipole correction. Each gas is one molecule in a box, at the same cutoff. Structures were converged on r²SCAN+rVV10's own forces, to 0.03 eV/Å unless a doubt says otherwise, by our optimiser, in which a learned potential only chooses the next point. Each energy is then a single point with a search for lower electronic states, magnetic ones included. The values in HSE06-D3(BJ), rev-vdW-DF2 and RPBE are such single points on r²SCAN+rVV10's structures, and not those methods' own minima or saddles. RPBE has no dispersion term, so can put a state that dispersion binds, as it does a large adsorbed molecule, far too high.", "search": "Paths were searched with the potential PET-MAD (PET-MAD-S 1.6, learned from r²SCAN without spin), with D3(BJ) added. From 6 choices of reacting atoms it relaxed 95 poses with the bonds half made, tried to climb from 5 of them to saddles, and drove the bonds from 10 other starts, and found 11 paths, repeats included. The choices were of these sorts: the group's H leaves with the other site's H; the group's H leaves with the other site's H, and its Si atom bonds to that site. 3 of the lowest paths were then tried in DFT. The record gives one that runs downhill from the gas if there is one, and otherwise the lowest, preferring those without side reactions. Each saddle has a negative curvature in DFT, and was followed down on both sides. A lower path, or another reaction altogether, may exist.", "clusters": "A value “on a cluster” is the slab's in HSE06-D3(BJ), plus the named method's less HSE06-D3(BJ)'s on H14Si6, which is cut from each structure around the reacting atoms, with H on its 10 cut bonds. A gas is its own cluster. Those runs are our DFT code's, all-electron and scalar-relativistic, with the functionals in x2c-TZVPPall with added diffuse functions, and with no counterpoise correction. CCSD(T) is on restricted Hartree–Fock orbitals, with a frozen core and frozen natural orbitals, in x2c-TZVPPall, and MP2 adds the step to x2c-QZVPPall with diffuse functions, without extrapolating. Whatever the cluster leaves out, such as most of a molecule's binding by dispersion, stays the hybrid's. As a test of the cut, the change from r²SCAN+rVV10 to HSE06-D3(BJ) in the barrier differs by 0.02 eV between cluster and slab, or 1% of that value.", "zero_point_terms": "They are harmonic, from the vibrations of 10 atoms at and around the reacting bonds, with all the others held. Each is for r²SCAN+rVV10's own states, and needn't suit a method whose value is between others.", "warnings": "The optimiser's points go through the program's interface for dynamics, which can warn of a trajectory's energy whenever the search jumps to an unrelated structure. A real change of electronic state at a given structure shows against its single point, and is then listed as a doubt."}, "known_errors": ["This sort of step hasn't been checked against measurements. Where 17 of our saddles' energies from the gas were set against experiments, mostly for small molecules on silicon and metals, r²SCAN+rVV10 was off by 0.38 eV on average (70% of their mean size), and too low in 16. On the same structures the error was 0.30 eV (55%) in rev-vdW-DF2, 0.28 eV (51%) in RPBE.", "In 94 random steps of this kind, a second search with two to four times the tries found a path more than 0.1 eV lower, or one with no barrier, in 6, where barriers averaged 1.0 eV. Six slower ones hadn't ended, and neither search can find a mechanism that wasn't among its routes.", "On our structures, mostly of non-metals, VASP's single points repeated 133 of r²SCAN+rVV10's barriers to 0.008 eV on average (1% of their mean size), and 159 reaction energies to 0.012 eV (1%). A finer k-mesh moved such values by under 0.01 eV on average (under 1%), and by 0.17 eV at most.", "Energies are electronic ones, extrapolated to no smearing, with no zero-point, thermal or entropy terms and no spin–orbit coupling. They hold for this slab and coverage, and the slab's size wasn't varied for this case."], "reacting_bonds": {"site_and_mechanism": "the group's H leaves with the other site's H", "bonds_to_form": ["H299–H295"], "bonds_to_break": ["Si296–H299", "Si24–H295"]}, "outcome": "One saddle was found on the path.", "values": [{"quantity": "barrier", "definition": "The energy of the saddle less that of the surface before the step.", "eV": {"r²SCAN+rVV10": 3.01, "CCSD(T) on a cluster": 3.39, "HSE06-D3(BJ)": 3.03, "rev-vdW-DF2": 2.87, "RPBE": 2.92, "ωB97M-V on a cluster": 3.36}, "agreement": "The slab's 3 methods with dispersion span 0.16 eV, or 5% of r²SCAN+rVV10's value.", "zero_point_term_to_add_eV": {"r²SCAN+rVV10": -0.11}}, {"quantity": "reverse barrier", "definition": "The energy of the saddle less that of the path's end.", "eV": {"r²SCAN+rVV10": 1.84, "CCSD(T) on a cluster": 2.13, "HSE06-D3(BJ)": 1.86, "rev-vdW-DF2": 1.83, "RPBE": 1.86, "ωB97M-V on a cluster": 2.07}, "agreement": "The slab's 3 methods with dispersion span 0.03 eV, or 2% of r²SCAN+rVV10's value.", "zero_point_term_to_add_eV": {"r²SCAN+rVV10": 0.0}}, {"quantity": "reaction energy", "definition": "The energy of the products apart less that of the surface before the step. It's negative where the step releases energy. The surface after was relaxed from this path's end, and may not be in its lowest form.", "eV": {"r²SCAN+rVV10": 1.23, "CCSD(T) on a cluster": 1.33, "HSE06-D3(BJ)": 1.26, "rev-vdW-DF2": 1.1, "RPBE": 1.02, "ωB97M-V on a cluster": 1.37}, "agreement": "The slab's 3 methods with dispersion agree on the sign, and span 0.16 eV, or 13% of r²SCAN+rVV10's value. RPBE, without dispersion, has the same sign as r²SCAN+rVV10.", "zero_point_term_to_add_eV": {"r²SCAN+rVV10": -0.15}}, {"quantity": "reaction energy before anything leaves", "definition": "The energy of the path's end less that of the surface before the step.", "eV": {"r²SCAN+rVV10": 1.17, "CCSD(T) on a cluster": 1.26, "HSE06-D3(BJ)": 1.17, "rev-vdW-DF2": 1.04, "RPBE": 1.06, "ωB97M-V on a cluster": 1.29}, "agreement": "The slab's 3 methods with dispersion agree on the sign, and span 0.13 eV, or 11% of r²SCAN+rVV10's value. RPBE, without dispersion, has the same sign as r²SCAN+rVV10.", "zero_point_term_to_add_eV": {"r²SCAN+rVV10": -0.11}}, {"quantity": "desorption energy of what leaves", "definition": "The energy of the products apart less that of the path's end. It includes the surface's relaxation afterwards, and no barrier to it was searched for.", "eV": {"r²SCAN+rVV10": 0.06, "CCSD(T) on a cluster": 0.07, "HSE06-D3(BJ)": 0.08, "rev-vdW-DF2": 0.07, "RPBE": -0.04, "ωB97M-V on a cluster": 0.08}, "agreement": "The slab's 3 methods with dispersion agree on the sign, and span 0.02 eV. RPBE, without dispersion, has the opposite sign to r²SCAN+rVV10.", "zero_point_term_to_add_eV": {"r²SCAN+rVV10": -0.04}}], "rate_constants": {"about": "log₁₀ of rates in s⁻¹ over one saddle at one site, by harmonic transition-state theory. Each takes its method's energies, and r²SCAN+rVV10's quantum vibrations of the atoms that the zero-point terms cover, with those under 50 cm⁻¹ raised to that. The spread is that of the methods with dispersion. It isn't the whole error, since tunnelling, other paths, anharmonic motion and the other atoms' entropy are left out. None is given where a barrier is too low for the theory, or from a molecule that the method binds by under 3kT. They haven't been checked against measurements, and aren't rates of growth or etching.", "tables": [{"of": "From the surface before the step over the saddle.", "rates": [{"celsius": 400, "log10_per_second": {"r²SCAN+rVV10": -9.3, "CCSD(T) on a cluster": -12.1, "HSE06-D3(BJ)": -9.4, "rev-vdW-DF2": -8.2, "RPBE": -8.6, "ωB97M-V on a cluster": -11.9}, "spread_in_decades": 3.9}, {"celsius": 600, "log10_per_second": {"r²SCAN+rVV10": -4.2, "CCSD(T) on a cluster": -6.4, "HSE06-D3(BJ)": -4.4, "rev-vdW-DF2": -3.4, "RPBE": -3.7, "ωB97M-V on a cluster": -6.3}, "spread_in_decades": 3.0}, {"celsius": 800, "log10_per_second": {"r²SCAN+rVV10": -1.1, "CCSD(T) on a cluster": -2.9, "HSE06-D3(BJ)": -1.2, "rev-vdW-DF2": -0.4, "RPBE": -0.7, "ωB97M-V on a cluster": -2.7}, "spread_in_decades": 2.5}, {"celsius": 1000, "log10_per_second": {"r²SCAN+rVV10": 1.1, "CCSD(T) on a cluster": -0.4, "HSE06-D3(BJ)": 1.0, "rev-vdW-DF2": 1.7, "RPBE": 1.5, "ωB97M-V on a cluster": -0.3}, "spread_in_decades": 2.1}]}]}, "states": {"about": "All of these are r²SCAN+rVV10's, unless a key names another method. An atom's number is its place in the cell, and a bonded neighbour is any atom within about 1.3 times the sum of the covalent radii, which at a saddle can be a mere contact. Energies count from the surface before the step, with any arriving gas far away. An imaginary wavenumber is from DFT's curvature along a direction that the optimiser's model gave, so its size is a lower limit. Stiff vibrations are the harmonic ones above 1300 cm⁻¹, of the atoms around the reacting bonds alone. Bader's charges are left out where their basins were doubtful, and on a slab with covalent bonds between like atoms, where their signs can mislead. Löwdin's are on another scale, and are too positive by the electrons that their orbitals miss, as their mean shows. A slab's gap and edges are those of the whole thin slab at its k-points, surface states and underside included, so they aren't the material's own. Those points omit Γ, so they can overstate even the slab's gap, and serve only to compare states. Where a molecule has no bound empty level, its LUMO is a state of its box. The dipole is the whole cell's, and is positive where its positive end is on top.", "in_order": [{"state": "the surface before the step", "is": "a minimum", "energy_eV": 0.0, "lengths_Å": {"H299–H295": 5.22, "Si296–H299": 1.49, "Si24–H295": 1.49}, "stiff_vibrations_per_cm": [2157, 2196, 2206, 2209], "bonded_neighbours_Å": {"Si24": "H295 1.49, Si55 2.39, Si56 2.40, Si28 2.51", "H295": "Si24 1.49", "Si296": "H298 1.49, H299 1.49, H297 1.49, Si23 2.34", "H299": "Si296 1.49"}, "loewdin_charges_e": {"Si24": 0.17, "H295": -0.05, "Si296": 0.41, "H299": -0.07, "mean of all atoms": 0.04}, "gap_eV": {"r²SCAN+rVV10": 1.42, "HSE06-D3(BJ)": 1.85}, "band_edges_from_the_vacuum_eV": {"r²SCAN+rVV10": {"highest_filled": -5.29, "lowest_empty": -3.87}, "HSE06-D3(BJ)": {"highest_filled": -5.53, "lowest_empty": -3.67}}, "dipole_e_Å": 0.46}, {"state": "the path's start", "is": "a minimum", "energy_eV": 0.0, "lengths_Å": {"H299–H295": 3.01, "Si296–H299": 1.49, "Si24–H295": 1.49}}, {"state": "the saddle", "is": "a saddle", "energy_eV": 3.01, "lengths_Å": {"H299–H295": 0.97, "Si296–H299": 2.1, "Si24–H295": 1.72}, "angles_deg": {"Si296–H299–H295": 171, "Si24–H295–H299": 72}, "imaginary_wavenumber_per_cm": 1222, "stiff_vibrations_per_cm": [1592, 1777, 2112, 2133], "bonded_neighbours_Å": {"Si24": "H299 1.69, H295 1.72, Si55 2.44, Si28 2.48, Si56 2.50, Si296 2.83", "H295": "H299 0.97, Si24 1.72", "Si296": "H298 1.50, H297 1.50, Si23 2.33, Si24 2.83", "H299": "H295 0.97, Si24 1.69"}, "loewdin_charges_e": {"Si24": 0.3, "H295": 0.0, "Si296": 0.15, "H299": 0.12, "mean of all atoms": 0.04}, "gap_eV": {"r²SCAN+rVV10": 1.13, "HSE06-D3(BJ)": 1.5}, "dipole_e_Å": 0.5}, {"state": "the path's end", "is": "a minimum", "energy_eV": 1.17, "lengths_Å": {"H299–H295": 0.74, "Si296–H299": 4.34, "Si24–H295": 4.1}, "stiff_vibrations_per_cm": [2147, 2164, 4387], "bonded_neighbours_Å": {"Si24": "Si55 2.38, Si296 2.41, Si56 2.46, Si28 2.50", "H295": "H299 0.74", "Si296": "H297 1.49, H298 1.49, Si24 2.41, Si23 2.41", "H299": "H295 0.74"}, "loewdin_charges_e": {"Si24": 0.01, "H295": 0.03, "Si296": 0.33, "H299": 0.04, "mean of all atoms": 0.04}, "gap_eV": {"r²SCAN+rVV10": 1.42, "HSE06-D3(BJ)": 1.85}, "dipole_e_Å": 0.49, "other_bonds_since_the_reactants": "Si24–Si296 formed"}, {"state": "the surface after the step", "is": "a minimum", "stiff_vibrations_per_cm": [2148, 2165], "bonded_neighbours_Å": {"Si24": "Si55 2.38, Si296 2.41, Si56 2.46, Si28 2.50", "Si296": "H297 1.49, H298 1.49, Si24 2.41, Si23 2.41"}, "loewdin_charges_e": {"Si24": 0.02, "Si296": 0.33, "mean of all atoms": 0.04}, "gap_eV": {"r²SCAN+rVV10": 1.42, "HSE06-D3(BJ)": 1.85}, "band_edges_from_the_vacuum_eV": {"r²SCAN+rVV10": {"highest_filled": -5.28, "lowest_empty": -3.86}, "HSE06-D3(BJ)": {"highest_filled": -5.51, "lowest_empty": -3.66}}, "dipole_e_Å": 0.49, "other_bonds_since_the_reactants": "Si24–Si296 formed"}, {"state": "the leaving gas", "is": "a molecule of H₂", "lengths_Å": {"H299–H295": 0.74}, "stiff_vibrations_per_cm": [4428], "bonded_neighbours_Å": {"H295": "H299 0.74", "H299": "H295 0.74"}, "loewdin_charges_e": {"H295": 0.04, "H299": 0.04, "mean of all atoms": 0.04}, "homo_lumo_gap_eV": {"r²SCAN+rVV10": 10.91, "HSE06-D3(BJ)": 11.49}}]}, "structures": {"about": "Positions in Å of the reacting groups and the atoms that hold them, with the vacuum along +z. The slab is periodic in its plane, so two bonded atoms may be printed a cell apart. The minima and saddles are r²SCAN+rVV10's.", "the path's start": "Si23 7.71 10.63 13.75; Si24 11.51 10.63 13.74; Si28 11.47 13.13 13.57; Si55 9.61 9.85 12.52; Si56 13.45 9.88 12.56; H295 11.50 10.14 15.14; Si296 7.71 9.87 15.95; H297 6.50 10.36 16.66; H298 7.70 8.38 15.98; H299 8.92 10.35 16.67", "the saddle": "Si23 7.80 10.69 13.77; Si24 11.36 10.72 13.77; Si28 11.44 13.19 13.58; Si55 9.56 9.83 12.39; Si56 13.41 9.86 12.62; H295 12.25 10.65 15.25; Si296 9.23 10.19 15.55; H297 8.86 10.65 16.92; H298 9.37 8.70 15.63; H299 11.31 10.50 15.44", "the path's end": "Si23 7.90 10.64 13.75; Si24 11.31 10.64 13.75; Si28 11.44 13.13 13.55; Si55 9.61 9.89 12.26; Si56 13.39 9.86 12.67; H295 13.80 12.48 16.44; Si296 9.61 9.94 15.29; H297 9.62 10.41 16.71; H298 9.61 8.44 15.30; H299 13.11 12.20 16.50"}, "run_times": ["relaxations with the learned potential PET-MAD and D3(BJ) (299 atoms): 41 s on 8 vCPUs (AMD EPYC).", "search for the step's paths with the learned potential PET-MAD and D3(BJ) (299 atoms): 6,789 s on 16 vCPUs (AMD EPYC).", "r²SCAN+rVV10 relaxation in our DFT code, with the learned potential PET-MAD choosing the steps, 2 runs (297 to 299 atoms): 206 to 233 s each on 16 vCPUs (AMD EPYC, Intel Xeon).", "a run of our DFT code that needed more memory, 8 runs (297 to 299 atoms): 156 to 588 s each on 16 vCPUs (AMD EPYC, Intel Xeon).", "r²SCAN+rVV10 single point in our DFT code, with a search for lower electronic states, 6 runs (297 to 299 atoms): 171 to 821 s each on 32 vCPUs (AMD EPYC).", "r²SCAN+rVV10 search for saddles and their ends in our DFT code, with the learned potential PET-MAD choosing the steps (299 atoms): 7,969 s on 16 vCPUs (Intel Xeon).", "r²SCAN+rVV10 relaxation of a molecule in our DFT code, with the learned potential PET-MAD choosing the steps (2 atoms): 17 s on 8 vCPUs (Intel Xeon).", "r²SCAN+rVV10 single point of a molecule in our DFT code, with a search for lower electronic states (2 atoms): 34 s on 8 vCPUs (Intel Xeon).", "rev-vdW-DF2 single point of a molecule in our DFT code, with a search for lower electronic states (2 atoms): 15 s on 8 vCPUs (AMD EPYC).", "RPBE single point of a molecule in our DFT code, with a search for lower electronic states (2 atoms): 11 s on 8 vCPUs (AMD EPYC).", "HSE06-D3(BJ) single point of a molecule in our DFT code, with a search for lower electronic states (2 atoms): 17 s on 8 vCPUs (AMD EPYC).", "rev-vdW-DF2 single point in our DFT code, with a search for lower electronic states (299 atoms): 190 s on 32 vCPUs (Intel Xeon).", "RPBE single point in our DFT code, with a search for lower electronic states (299 atoms): 357 s on 16 vCPUs (AMD EPYC).", "HSE06-D3(BJ) single point in our DFT code, with a search for lower electronic states (299 atoms): 45 s on one H200.", "rev-vdW-DF2 single points on 3 structures in our DFT code, with a search for lower electronic states (299 atoms): 601 s on 32 vCPUs (AMD EPYC).", "RPBE single points on 3 structures in our DFT code, with a search for lower electronic states (299 atoms): 1,088 s on 16 vCPUs (Intel Xeon).", "HSE06-D3(BJ) single points on 3 structures in our DFT code, with a search for lower electronic states (299 atoms): 134 s on one H200.", "r²SCAN+rVV10 force constants by finite differences in our DFT code, 4 runs (297 to 299 atoms): 2,599 to 3,623 s each on 16 vCPUs (AMD EPYC, Intel Xeon).", "r²SCAN+rVV10 force constants by finite differences in our DFT code (2 atoms): 36 s on 8 vCPUs (AMD EPYC).", "single points of a molecule or a capped cluster in HSE06-D3(BJ), ωB97M-V, r²SCAN+rVV10, in a triple-zeta basis, in our DFT code, 5 runs (2 to 20 atoms): 5 to 20 s each on 8 vCPUs (AMD EPYC).", "CCSD(T) of a molecule or a capped cluster in a triple-zeta basis, with MP2 in a quadruple-zeta one, in our DFT code, 4 runs (18 to 20 atoms): 69 to 110 s each on 16 vCPUs (AMD EPYC, Intel Xeon).", "CCSD(T) of a molecule or a capped cluster in a triple-zeta basis, with MP2 in a quadruple-zeta one, in our DFT code (2 atoms): 3 s on 8 vCPUs (AMD EPYC)."]}